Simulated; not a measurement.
{"formula": "Zr6Ru7Al16", "space_group": "Fm-3m", "property": "Raman spectrum", "method": {"name": "harmonic modes at Γ, from force constants by displacements in r²SCAN", "program": "The DFT code, with our own scripts for the modes and their symmetries", "known_error": "In our tests on 8 metals, half of 23 measured Raman lines were met within 2.1%, but three were 13 to 15% off."}, "notes": ["The lines' areas aren't calculated.", "The magnetic order has less symmetry than the atoms, and the modes are averaged over its domains, so any splitting that it causes is left out.", "Scattering by magnons is left out.", "The k-points can move a metal's low modes far: in our tests a denser mesh raised one by half in one metal, and made a large imaginary one real in another."], "caution": "Some of these results are doubtful; see the notes after them.", "values": {"lines_allowed_by_symmetry": 11, "strongest_line_cm-1": null, "strongest_line_percent_of_area": null, "strongest_line_efficiency_1e-9_per_cm_per_sr": null, "total_efficiency_1e-9_per_cm_per_sr": null, "lines": [{"frequency_cm-1": 80, "symmetry": "Eg", "kinetic_energy_and_motion": "Zr 91%"}, {"frequency_cm-1": 108, "symmetry": "T2g", "kinetic_energy_and_motion": "Zr 80%, Al 20%"}, {"frequency_cm-1": 125, "symmetry": "A1g", "kinetic_energy_and_motion": "Zr 99%"}, {"frequency_cm-1": 250, "symmetry": "T2g", "kinetic_energy_and_motion": "Al 91%"}, {"frequency_cm-1": 267, "symmetry": "A1g", "kinetic_energy_and_motion": "Al 99%"}, {"frequency_cm-1": 279, "symmetry": "T2g", "kinetic_energy_and_motion": "Al 96%"}, {"frequency_cm-1": 285, "symmetry": "Eg", "kinetic_energy_and_motion": "Al 91%"}, {"frequency_cm-1": 301, "symmetry": "T2g", "kinetic_energy_and_motion": "Al 94%"}, {"frequency_cm-1": 353, "symmetry": "A1g", "kinetic_energy_and_motion": "Al 100%"}, {"frequency_cm-1": 367, "symmetry": "Eg", "kinetic_energy_and_motion": "Al 100%"}, {"frequency_cm-1": 384, "symmetry": "T2g", "kinetic_energy_and_motion": "Al 99%"}], "optical_modes_by_where_symmetry_allows_them": {"Raman": "3A1g + 3Eg + 5T2g", "infrared": "9T1u", "neither Raman nor infrared": "3A2u + 3Eu + 3T1g + 5T2u"}}, "structure": {"cell": {"a": 12.293}, "sites": [["Zr", "24e", 0.2943, 0, 0], ["Ru", "4a", 0, 0, 0], ["Ru", "24d", 0, 0.25, 0.25], ["Al", "32f", 0.1194, 0.1194, 0.1194], ["Al", "32f", 0.3353, 0.3353, 0.3353]], "relaxed_in": "r²SCAN", "starting_structure": "a calculated one from the Materials Project"}, "ground_state": {"method": "r²SCAN", "program": "dft", "energy_above_hull_meV_per_atom": 23, "magnetic_order": "antiferromagnetic"}, "notes_on_the_results": {"notes": ["In r²SCAN the crystal has no gap, so any laser would be in resonance.", "Its harmonic spectrum, by frozen waves, has a mode of 40i cm⁻¹ at X, so the crystal may distort at 0 K, and all of this is for the undistorted structure. r²SCAN can invent an imaginary mode in a magnetic metal: in our test it gave a stable ferromagnet (hcp Co) a large one, in two programs.", "The remaining notes are on the crystal's structure and ground state.", "Only some starts reach its moments, and DFT often gives such a metal moments that the real one lacks, so this one's may not be real.", "In its magnetic order, a distortion strains the crystal by up to 0.4% and shifts atoms by up to 0.03 Å, which is averaged out in the structure that is given."]}, "run_times": {"this_property": ["r²SCAN finite-difference Γ-point phonons with their ground state (58 atoms, 96 k-points, spin-polarised): 3.3 h on 16 vCPUs (AMD EPYC)."]}}